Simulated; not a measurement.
{"formula": "Ni2Pd3Pt2", "space_group": "C2/m", "property": "electric field gradients and quadrupole couplings", "method": {"name": "r²SCAN", "program": "our DFT code", "known_error": "These runs use our DFT code's usual PAW data, as the ground state did."}, "notes": ["The gradients are for atoms at rest. Vzz is the tensor's principal value of largest size. A coupling is the size of eQVzz/h, for the isotope's tabulated quadrupole moment Q (Stone, IAEA, INDC(NDS)-0833, 2021). A site's number counts its element's sites in the structure's order.", "Spin–orbit coupling is left out, which can move the gradients at and beside Pt. In our tests it moved some heavy elements' by next to nothing, and Bi's in Bi₂Se₃ by over half.", "We haven't compared a gradient at Pt with measurement, so the known error doesn't cover it.", "The gradients are those of the magnetic state, whose order, uneven filling of the orbitals or slight distortion can give a site a gradient or an asymmetry that the structure's symmetry forbids. Where it makes a site's atoms differ, the largest is given. An NQR line leaves out the hyperfine field of that order, which would split it.", "The remaining notes are on the crystal's structure and ground state.", "r²SCAN can give a metal moments that are too large, or that the real one lacks, and can choose the wrong order."], "caution": "Some of these results are doubtful; see the notes after them.", "structure": {"cell": {"a": 8.45, "b": 3.861, "c": 6.127, "beta": 100.1}, "sites": [["Ni", "4i", 0.2849, 0, 0.8548], ["Pd", "2a", 0, 0, 0], ["Pd", "4i", 0.143, 0, 0.433], ["Pt", "4i", 0.4202, 0, 0.2684]], "relaxed_in": "r²SCAN", "starting_structure": "a calculated one from the Alexandria database"}, "values": {"sites": {"Ni": {"Vzz_1e21_V_per_m2": 3.02, "asymmetry": 0.03, "isotope": "61Ni", "quadrupole_coupling_size_MHz": 11.8, "highest_NQR_line_MHz": 5.91}, "Pd1": {"Vzz_1e21_V_per_m2": 0.79, "asymmetry": 0.87, "isotope": "105Pd", "quadrupole_coupling_size_MHz": 12.6, "highest_NQR_line_MHz": 3.4}, "Pd2": {"Vzz_1e21_V_per_m2": 0.49, "asymmetry": 0.58, "isotope": "105Pd", "quadrupole_coupling_size_MHz": 7.87, "highest_NQR_line_MHz": 2.23}, "Pt": {"Vzz_1e21_V_per_m2": 3.0, "asymmetry": 0.02, "Vzz_axis": "at 13° to its shortest bond (to Ni)"}}}, "ground_state": {"method": "r²SCAN", "program": "our DFT code", "energy_above_hull_meV_per_atom": 35, "magnetic_order": "ferromagnetic"}, "notes_on_the_results": {"notes": ["By Löwdin's projections in our DFT code, Pt's d orbitals hold 9.05 electrons, and dxy + dx²−y² − (dxz + dyz)/2 − dz² is 0.00, with z along the axis of Vzz. These counts move charge from anions to cations, so they compare only between sites with like neighbours, and to about 0.03 electron. A positive imbalance makes Vzz more positive, but uneven p orbitals, which aren't counted, often outweigh it.", "The gradient at Pd1, Pd2 and Pt is what is left of large parts that cancel. In our repeats of gradients over 0.3 × 10²¹ V/m² that passed our other checks, our DFT code's and VASP's sizes differed by over a quarter at 3 of 36 sites of Pd.", "The gradient at Ni is less sure than the known error says. In our repeats of gradients over 0.3 × 10²¹ V/m² that passed our other checks, our DFT code's and VASP's sizes differed by over a quarter at 17 of 48 sites of Ni, against 4% of the sites of most other elements.", "At Ni, Pd1 and Pd2, a coarser mesh of k-points may change the gradient by up to a quarter, or by 0.04 × 10²¹ V/m² where it is small.", "Where the asymmetry is near 1, Vzz's sign and axis say little."]}, "run_times": {"this_property": ["Our DFT code, r²SCAN single point with electric field gradients (7 atoms, 4,032 k-points, spin-polarised): 4.8 min on 16 vCPUs (Intel Xeon).", "Our DFT code, r²SCAN single point with electric field gradients on a coarser k-mesh as a check (7 atoms, 1,920 k-points, spin-polarised): 2.0 min on 16 vCPUs (Intel Xeon).", "Our DFT code, r²SCAN single point (7 atoms, 972 k-points, spin-polarised): 83 s on 16 vCPUs (AMD EPYC).", "Together these used 2.2 vCPU-hours."]}}